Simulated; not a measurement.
{"formula": "Rb6H4S", "space_group": "Cmcm", "property": "relaxed structure and formation energy", "method": {"name": "r²SCAN+rVV10", "program": "dft"}, "notes": ["A learned potential took the relaxation's first steps, and DFT finished it. No distortion of lower symmetry was looked for, except any that an order of spins or orbitals brings, so the crystal may be unstable against one.", "The hull is built from a list of measured and predicted phases of these elements, in the same method. Most of those were relaxed by a learned potential and then loosely by DFT, which in a few left the potential's cell as it was.", "The formation energy leaves out zero-point energy, which matters with so much hydrogen.", "A label such as Rb1 counts that element's sites, in the structure's order.", "The formation energy is relative to bcc Rb, H₂ molecules and orthorhombic S₈.", "Our list of phases has no other structure of this formula, so none was compared.", "The gap in r²SCAN+rVV10 is typically 20 to 30% too narrow, by our tests."], "values": {"formation_energy_eV_per_atom": -0.512, "energy_above_hull_meV_per_atom": 26, "cohesive_energy_eV_per_atom": 2.09, "band_gap_eV": 2.76, "gap_is_direct": true, "least_direct_gap_eV": 2.76, "density_g_per_cm3": 2.85, "volume_Å3_per_atom": 29.03, "magnetic_order": "none", "dimensions_of_bonding": 3, "is_polar": false, "nearest_neighbours_Å": {"Rb–H": 2.84, "Rb–S": 3.17}, "neighbours": {"Rb1": "6 H (2 at 2.91 and 4 at 3.03 Å) [RbH₆ octahedron, angles 86 to 94°]", "Rb2": "2 H at 2.86 Å (136° apart) and 2 S at 3.17 Å (S–Rb–S 88°) [RbH₂S₂, with angles of 88, 106 and 136°]", "Rb3": "5 H (1 at 2.98, 2 at 3.01 and 2 at 3.03 Å) and 1 S at 3.70 Å [RbH₅S octahedron, angles 85 to 95°]", "Rb4": "3 H (1 at 2.84 and 2 at 3.06 Å) and 2 S at 3.28 Å (S–Rb–S 85°) [RbH₃S₂ square pyramid]", "H1 and H2": "6 Rb at 2.84 to 3.06 Å", "S": "8 Rb (2 at 3.17, 4 at 3.28 and 2 at 3.70 Å)"}, "shortest_distances_of_other_pairs_Å": {"Rb–Rb": 3.74}, "lowest_mixture_of_other_formulas": [{"formula": "RbH", "space_group": "Fm-3m", "share_of_atoms": 0.727, "formation_energy_eV_per_atom": -0.279, "structure_is_from": "the Materials Project"}, {"formula": "Rb2S", "space_group": "Fm-3m", "share_of_atoms": 0.273, "formation_energy_eV_per_atom": -1.227, "structure_is_from": "the Materials Project"}], "energy_above_that_mixture_meV_per_atom": 26}, "structure": {"cell": {"a": 4.424, "b": 13.7, "c": 21.076}, "sites": [["Rb", "4a", 0, 0, 0], ["Rb", "4c", 0, 0.1711, 0.25], ["Rb", "8f", 0, 0.2688, 0.5884], ["Rb", "8f", 0, 0.4496, 0.1612], ["H", "8f", 0, 0.0928, 0.1241], ["H", "8f", 0, 0.3617, 0.0393], ["S", "4c", 0, 0.8369, 0.25]], "relaxed_in": "r²SCAN+rVV10", "before_relaxation": {"source": "a calculated one from the Alexandria database", "space_group": "Cmcm", "cell": {"a": 4.456, "b": 14.119, "c": 21.394}, "sites": [["Rb", "4a", 0, 0, 0], ["Rb", "4c", 0, 0.1766, 0.25], ["Rb", "8f", 0, 0.2716, 0.5867], ["Rb", "8f", 0, 0.4473, 0.1614], ["H", "8f", 0, 0.0935, 0.1241], ["H", "8f", 0, 0.3616, 0.0397], ["S", "4c", 0, 0.8373, 0.25]]}}, "notes_on_the_results": {"notes": ["The relaxed crystal is itself among the listed phases, one from Alexandria.", "No moments survive from a start with parallel spins.", "The band gap is direct, at Γ. The valence bands are as high at the zone-boundary point k = (0, 1, 0), to within 0.01 eV. Here k is in the reciprocal axes of the conventional cell."], "on_the_method": {"known_error": "On compounds with a large volume per atom in our tests, it missed measured formation enthalpies by 0.06 eV per atom and volumes by 1.7% on average. Its competing phases and elements may have used any of our builds. Put on one zero, their energies agreed within 0.13 meV per atom in nine of ten, but about one magnetic run in fifty ended in another state."}}, "run_times": {"relaxation_and_ground_state": ["The learned potential PET-MAD, first guess at the structure, which DFT may not use (22 atoms): 9 s on 4 vCPUs (AMD EPYC).", "r²SCAN+rVV10 single point, 2 runs (22 atoms): 13 s (96 k-points) and 17 s (20 k-points, spin-polarised) on 16 vCPUs (Intel Xeon).", "r²SCAN+rVV10 relaxation (22 atoms, 20 k-points, 5 steps): 16 s on 16 vCPUs (Intel Xeon).", "r²SCAN+rVV10 single point with band energies, 2 runs (22 atoms, 20 k-points): 13 s (bands at 24 k-points) and 17 s (bands at 43 k-points) on 16 vCPUs (Intel Xeon).", "Together these used 21 vCPU-minutes."]}}